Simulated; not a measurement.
{"formula": "Be3Mn4Si3O12S", "space_group": "P-43n", "property": "relaxed structure and ground state", "method": {"name": "PBEsol", "program": "dft", "in_general": "The crystal is relaxed with density functional theory in a plane-wave PAW code, using PBEsol, a GGA functional, with spin. DFT starts from a learned potential's guess (PET-MAD or PET-OMat) where that lies near the starting structure, and from the starting structure too where the guess goes far. A few collinear magnetic orders are tried wherever a moment survives, and the relaxation keeps the starting symmetry unless such an order lowers it. All this is at 0 K, for perfectly ordered crystals, without zero-point energy, spin–orbit coupling, a Hubbard U or long-range dispersion forces."}, "structure": {"cell": {"a": 8.217}, "sites": [["Be", "6c", 0.25, 0.5, 0], ["Mn", "8e", 0.1658, 0.1658, 0.1658], ["Si", "6d", 0.25, 0, 0.5], ["O", "24i", 0.089, 0.3603, 0.6392], ["S", "2a", 0, 0, 0]], "relaxed_in": "PBEsol", "starting_structure": "a calculated one from the Materials Project", "before_relaxation": {"space_group": "P-43n", "cell": {"a": 8.387}, "sites": [["Be", "6c", 0.25, 0.5, 0], ["Mn", "8e", 0.1713, 0.1713, 0.1713], ["Si", "6d", 0.25, 0, 0.5], ["O", "24i", 0.0818, 0.3583, 0.6416], ["S", "2a", 0, 0, 0]]}}, "values": {"volume_Å3_per_atom": 12.06, "density_g_per_cm3": 3.32, "formation_energy_eV_per_atom": -2.243, "band_gap_eV": 2.4, "least_direct_gap_eV": 2.45, "magnetic_order": "antiferromagnetic", "net_spin_moment_μB_per_formula_unit": 0.0, "largest_atomic_spin_moment_μB": 3.86}, "notes_on_the_results": {"notes": ["Relaxed Be₃Mn₄Si₃O₁₂S: space group P-43n, 46 atoms in the primitive cell, 12.06 Å³ per atom, 3.32 g/cm³", "Neighbours: Be has 4 O at 1.63 Å [BeO₄ tetrahedron]. Mn has 3 O at 2.04 Å and 1 S at 2.36 Å [MnO₃S tetrahedron, angles 101 to 117°]. Si has 4 O at 1.64 Å [SiO₄ tetrahedron]. O has 1 Be at 1.63 Å, 1 Si at 1.64 Å and 1 Mn at 2.04 Å. S has 4 Mn at 2.36 Å. The shortest Be–Si distance is 2.91 Å, Be–Mn 3.14 Å, Mn–Si 3.14 Å and Mn–Mn 3.85 Å.", "Formation energy: −2.243 eV per atom, from hcp Be (space group P6_3/mmc), α-Mn (space group I-43m, taken as ferrimagnetic, unlike the real metal), Si (space group Fd-3m), O₂ molecules and orthorhombic S₈ (space group Fddd).", "Magnetism: antiferromagnetic, with no net moment. Spins are opposed in 2/3 of the Mn–Mn pairs at 3.85 Å and in 2/3 at 4.55 Å. The spins form alternating (100) layers, 1.4 to 2.7 Å apart. The moments within atomic spheres, whose radii are about 0.4 of each atom's shortest bond and so grow with it, are Mn ±3.86, O ±0.04 μB.", "This is the lowest state found from 22 collinear starts. On the structure relaxed from parallel spins, rougher runs with fewer k-points give the states these energies in meV per Mn, by the share of Mn–Mn pairs that are opposed: this order (2/3 at 3.94 Å, 2/3 at 4.54 Å and 2/3 at 6.13 Å), −63; 2/3 at 3.94 Å, 2/3 at 4.54 Å and 1/3 at 6.13 Å, −63; 2/3 at 3.94 Å, half at 4.54 Å and 2/3 at 6.13 Å, −63; 2/3 at 3.94 Å, half at 4.54 Å and 1/3 at 6.13 Å, −62; parallel, 0. With each relaxed and with the full k-points, this state lies 71 meV per Mn below parallel spins. The list leaves out further states, from −62 up.", "This order strains the crystal by up to 0.3%, which is averaged out in the structure above.", "Band gap (PBEsol): 2.40 eV, indirect, from M to Γ. The least direct gap is 2.45 eV, at Γ."]}, "run_times": {"this_calculation": ["The learned potential PET-OMat, first guess at the structure, which DFT may not use (46 atoms): 10 s on 4 vCPUs (Intel Xeon).", "PBEsol single point, 6 runs (46 atoms, spin-polarised): from 16 s (16 k-points, light settings) to 34 s (3×3×3 k-mesh, light settings) on 4 vCPUs, summing to 2.4 min.", "PBEsol single point, 21 runs (spin-polarised): from 9 s (46 atoms, 3×3×3 k-mesh, light settings) to 72 s (46 atoms, 5×5×5 k-mesh) on 16 vCPUs, summing to 8.6 min.", "PBEsol relaxation, 3 runs (46 atoms, 3×3×3 k-mesh, spin-polarised): from 16 s (7 steps) to 65 s (5 steps) on 16 vCPUs, summing to 2.2 min.", "PBEsol single point with band energies, 2 runs (46 atoms, 5×5×5 k-mesh, spin-polarised): 1.8 min (bands at 71 k-points) and 4.3 min (bands at 39 k-points) on 16 vCPUs.", "Together these used 4.7 vCPU-hours."]}}